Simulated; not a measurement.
{"property": "adsorption energy", "adsorbate": "Cl", "adsorbate_name": "chlorine atom", "adsorbate_formula": "Cl", "surface": "bare β-Mo₂N(001)", "series": ["Adsorption of single atoms on bare β-Mo₂N(001), changing the element", "Adsorption of Cl on the bare (100) faces of cubic nitrides and carbides, changing the compound"], "definition": "The energy of the slab with one adsorbate, less those of the relaxed clean slab and the free adsorbate, so that a negative one means binding. It has no zero-point, thermal or spin–orbit term.", "method": "Plane-wave PAW DFT, with a dipole correction and Gaussian smearing of 0.2 eV, extrapolated to none. r²SCAN+rVV10 relaxed the slabs at a cutoff of 570 eV with a shifted 2×2 mesh, and their energies are single points with a Γ-centred 3×3 mesh. rev-vdW-DF2, vdW-DF2 and RPBE each relaxed the lowest structure and its references again, with no search of its own (so a looser form may be lower in it) and with the slab scaled to its own lattice, at 510 eV (570 for vdW-DF2). The free adsorbate is in a box, at Γ with 0.01 eV of smearing. The DFT code's cutoffs are the middle of a smooth edge, and its single points have its search for lower electronic states. The slab's runs have no spin, though r²SCAN+rVV10 would lower the clean one's free energy at this smearing by 0.04 eV by making it magnetic, which is probably an artefact.", "slab": "The slab was cut from the bulk crystal, with 4 atomic layers. The lowest 2 are held at the bulk's places. The best arrangements from annealing with the learned potential PET-MAD-S were at most 0.01 eV lower in DFT. Its cell has 64 Mo and 32 N, and one adsorbate on one side, which is 0.69 per nm².", "search": "The learned potential PET-MAD with D3 and another learned potential proposed poses from 128 starts and 8 further moves. DFT took a few steps in 5 trials, and went on to relax 3. The search didn't look for reactions with the surface or for sites beneath it, which may lie lower. Starts were put in contact, so a barrier may lie between the gas and a structure here.", "known_errors": "Against 5 measured energies of small molecules on RuO₂, IrO₂ and TiN, r²SCAN+rVV10 failed our check. It missed them by 0.47 eV on average (41% of their mean), mostly binding too strongly. The other methods' errors in the energies were 31% in rev-vdW-DF2, 17% in vdW-DF2 and 36% in RPBE. None of those adsorbates had Cl. Against the RPA on its own structures, on Cu, Ru, Mo and TiN, r²SCAN+rVV10 bound molecules more strongly by 0.42 eV on average (44%, in 38 cases), and atoms and radicals by 0.45 eV (12%, in 17). rev-vdW-DF2 did so by 21% and 13%. In 70 random cases, two searches that were at least as thorough as this one differed by over 0.05 eV in five (by up to 1.2 eV, or about 50%), and in a sixth only one of them found a minimum with the molecule whole. So a lower structure is missed in a few per cent or more. In 25 cases, 1.3 to 2 times the area moved the energy by 0.02 eV on average (1%), and 0.19 at most. On ten metallic faces two more held layers moved CO's and O's energies by 0.06 eV on average (2%), and by 0.13 at most.", "notes": ["The energies here count from a higher, metastable form."], "adsorption_energy_eV": {"r²SCAN+rVV10": -4.44, "rev-vdW-DF2": -4.18, "vdW-DF2": -4.0, "RPBE": -3.76}, "the_same_from_half_of_Cl2_eV": {"r²SCAN+rVV10": -3.13, "rev-vdW-DF2": -2.76, "vdW-DF2": -2.86, "RPBE": -2.46}, "in_r²SCAN+rVV10": {"geometry": {"about": "A bond here is a distance within 0.4 Å of the sum of two covalent radii, or 0.3 Å with H.", "binding": "It is bonded to 2 Mo of the surface. Within the slab 4 Mo–N bonds opened and 3 Mo–N bonds formed.", "bonds_to_the_surface": {"adsorbate Cl to surface Mo (which had 3 N among its neighbours)": {"ang": [2.55], "bond_index_ICOBI": [0.37]}, "adsorbate Cl to surface Mo (which had 2 N among its neighbours)": {"ang": [2.58], "bond_index_ICOBI": [0.34]}}, "height_of_its_lowest_Cl_over_the_outermost_Mo_and_N_ang": 1.92, "largest_move_in_the_slab_but_for_H_ang": {"N": 3.0}, "shortest_distance_to_its_periodic_images_ang": 12.01}, "parts_of_the_energy_eV": {"straining_the_slab": 0.11, "joining_the_two_in_those_shapes": -4.55}, "rVV10's_term_within_the_whole_eV": -0.14, "bader_charges_e": {"net_on_the_adsorbate's_atoms": -0.65, "at_its_closest_bonds_before_and_after": {"surface Mo (which had 3 N among its neighbours)": [0.94, 1.07], "surface Mo (which had 2 N among its neighbours)": [0.62, 1.07]}}, "work_function_clean_and_covered_eV": [3.79, 3.94], "d_band_centre_of_the_clean_site_from_the_fermi_level_eV": {"Mo": -0.35}, "moments_muB": {"free_adsorbate": 1.0, "clean_slab": 0.0, "slab_with_the_adsorbate": 0.0, "of_which_on_the_adsorbate_by_hirshfeld": 0.0}, "vibrations": {"about": "Harmonic and unscaled. The slab is fixed but for atoms bonded to the adsorbate (unless 6.5 or more times as heavy as their partner), so some modes are partly the slab's. The zero-point change is with all of it fixed. The adsorbed list has only modes with over 12% of their kinetic energy on the adsorbate. Modes against the surface are rough, and those under 100 cm⁻¹ aren't listed.", "adsorbed_per_cm": [275], "change_of_zero_point_energy_on_adsorption_eV": 0.03}, "other_relaxed_structures": [{"binding": "It is bonded to 2 Mo of the surface.", "closest_bonds": ["adsorbate Cl to surface Mo (which had 3 N among its neighbours), 2.56 Å", "adsorbate Cl to surface Mo (which had 2 N among its neighbours), 2.62 Å"], "energy_from_the_same_zero_eV": -4.3}], "structure": {"about": "In Å, from the slab's nearest atom, with z along the outward normal.", "cell_ang": [[12.014, 0.0, 0.0], [0.0, 12.014, 0.0], [0.0, 0.0, 23.0]], "adsorbate": ["Cl 1.47 -0.53 2.02"], "nearest_atoms_of_the_slab": ["Mo 0.00 0.00 0.00", "Mo 2.90 0.09 -0.04", "N 1.41 1.70 0.04", "Mo 3.01 -2.88 -0.04", "Mo -0.02 -2.92 -0.15", "N 4.50 -1.44 0.27", "N -1.56 -1.42 0.27", "Mo 1.48 -1.39 -1.81", "N 4.47 1.56 0.07", "N 1.47 -4.39 0.23", "Mo 2.98 3.12 -4.12", "Mo 4.47 4.59 -2.00", "Mo 1.54 1.66 -2.04"]}}, "as_the_other_functionals_relaxed_it": {"rev-vdW-DF2": {"lattice_longer_by_percent": 0.3, "bond_from_its_Cl_to_Mo_ang": 2.55}, "vdW-DF2": {"lattice_longer_by_percent": 2.9, "bond_from_its_Cl_to_Mo_ang": 2.61}, "RPBE": {"lattice_longer_by_percent": 1.0, "bond_from_its_Cl_to_Mo_ang": 2.59}}, "orbital_levels_from_the_vacuum_eV": {"about": "An empty level within 1.2 eV of the vacuum is left out.", "r²SCAN+rVV10": {"free_adsorbate": {"highest_filled": -8.41, "lowest_empty": -7.13}}}, "runs_below": "They are those on the slab with its adsorbate, and any that ran out of memory. The references' had like inputs, and are left out with their warnings. The first steps were stopped after six on purpose, which the DFT code can call a failure.", "run_times": ["relaxations with a learned potential, and not DFT (97 atoms): 8 s on one shared H100.", "search for poses with the learned potential PET-MAD-S 1.6.0 and D3 (97 atoms): 552 s on 16 vCPUs (AMD EPYC).", "r²SCAN+rVV10 first steps from several poses in the DFT code, 2 runs (97 atoms): 284 to 1,134 s each on 8 vCPUs (AMD EPYC, Intel Xeon).", "r²SCAN+rVV10 relaxation, 2 runs (97 atoms): 213 to 332 s each on 8 vCPUs (AMD EPYC).", "r²SCAN+rVV10 forces at displaced structures, for vibrations, in the DFT code (97 atoms): 1,933 s on 8 vCPUs (AMD EPYC).", "r²SCAN+rVV10 single point, 2 runs (97 atoms): 369 to 496 s each on 16 vCPUs (AMD EPYC).", "rev-vdW-DF2 relaxation (97 atoms): 195 s on 8 vCPUs (AMD EPYC).", "rev-vdW-DF2 single point (97 atoms): 74 s on 16 vCPUs (Intel Xeon).", "vdW-DF2 relaxation (97 atoms): 232 s on 8 vCPUs (AMD EPYC).", "vdW-DF2 single point (97 atoms): 91 s on 16 vCPUs (AMD EPYC).", "RPBE relaxation (97 atoms): 104 s on 8 vCPUs (AMD EPYC).", "RPBE single point (97 atoms): 86 s on 16 vCPUs (AMD EPYC)."]}